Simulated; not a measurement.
{"formula": "Cu5Al", "space_group": "Amm2", "property": "optical response and colour of a metal", "method": {"name": "r²SCAN", "program": "dft", "known_error": "In our tests on 21 metals, its reflectance near 633 nm missed the measured one by 4 percentage points in the median, but by 19 to 28 in copper, TiN and AuAl₂, and in an earlier test by 38 in VN."}, "notes": ["The spectrum is that of independent particles, without local fields or spin–orbit coupling. The free electrons' damping isn't calculated, but taken as 0.1 eV. The transitions between bands are smeared by 0.1 eV, and their lifetimes, which would smooth peaks and dips, are left out.", "A reflectance is a flat surface's at normal incidence, and the colour is that of its mirror reflection in daylight. They and ε are means over polarisations. The film is free-standing and has that mean ε, and the sunlight is AM1.5G. The sphere is far smaller than the wavelength, and a value for a range is a mean over photon energy.", "r²SCAN puts the filled d bands of Cu too high, so any transitions from them begin too low, in a true metal by some tenths of an eV.", "The lowest plasmon is taken as the first energy at which ε₁ rises through zero with an ε₂ under 2, or under 5 if that zero is sharp. The strongest peak of energy loss can lie far higher. Over 8 eV ε₁ often grazes zero, so the plasmon can be many eV wide, and another zero could have counted. Its energy hasn't been tested against measurement."], "structure": {"cell": {"a": 4.155, "b": 2.641, "c": 13.023}, "sites": [["Cu", "2a", 0, 0, 0], ["Cu", "2a", 0, 0, 0.3306], ["Cu", "2a", 0, 0, 0.6649], ["Cu", "2b", 0.5, 0, 0.2135], ["Cu", "2b", 0.5, 0, 0.5488], ["Al", "2b", 0.5, 0, 0.881]], "relaxed_in": "r²SCAN", "starting_structure": "a calculated one from the Alexandria database"}, "values": {"unscreened_plasma_energy_of_free_electrons_eV": 6.87, "least_unscreened_plasma_energy_over_polarisations_eV": 5.87, "polarisation_of_plasmon_and_onset": "along a", "lowest_plasmon_eV": 13.54, "interband_onset_eV": null, "reflectance_percent": {"450 nm": 62, "550 nm": 69, "633 nm": 77, "650 nm": 79}, "permittivity_at_633_nm": {"ε1": -16, "ε2": 11}, "interband_ε2": {"0.5 eV": 88, "0.75 eV": 75, "1 eV": 45, "1.25 eV": 26, "1.5 eV": 20, "2 eV": 11, "3 eV": 7.6, "5 eV": 6.8}, "plasmonic_quality_−ε1/ε2_at_633_nm": 1.4, "colour_CIELAB": {"L*": 87, "a*": 2, "b*": 7, "C*": 7}, "sunlight_absorbed_by_an_opaque_piece_percent": 23, "daylight_through_a_10_nm_film_percent": 31, "width_of_hyperbolic_range_eV": 0.0, "absorption_of_a_small_sphere_in_water_um2_per_um3": {"400 to 700 nm": 21, "700 to 1350 nm": 2.2}, "mean_interband_ε2_from_800_to_2500_nm": 50}, "ground_state": {"method": "r²SCAN", "program": "dft", "energy_above_hull_meV_per_atom": 37, "magnetic_order": "none"}, "notes_on_the_results": {"notes": ["The free electrons' plasma energy is 6.87 eV (7.8 along a, 5.9 along b and 6.7 along c). The plasmon is given for light polarised along a, where the crystal conducts best. With the transitions between bands, the lowest plasmon lies at 13.54 eV, where that polarisation's ε₁ rises through zero and ε₂, with the free electrons' part, is 1.3.", "For light polarised along a, the ε₂ of the transitions between bands is already over 1 at 0.3 eV, the lowest energy that is looked at, so no onset is given. A clear window, in which it stays under 1 just above the plasmon, is looked for only where the plasmon lies under 5 eV.", "At 633 nm, depending on the polarisation, it reflects 76% along a, 82% along b and 74% along c, a contrast of 9 points by the unrounded values.", "The absorption of a small sphere of it in water has no strong, clear peak between 0.5 and 5 eV, but rises to 70 μm² per μm³ by 5 eV. The sphere's plasmon needs ε₁ near −3.5 and a small ε₂.", "The remaining notes are on the crystal's structure and ground state.", "The crystal lies 37 meV per atom above another structure of this formula, one from Alexandria in space group P-62m."]}, "run_times": {"this_property": ["r²SCAN single point with independent-particle optics (6 atoms, 972 k-points, 75 bands, k·p interpolation between the k-points): 2.2 min on 4 vCPUs (Intel Xeon)."]}}